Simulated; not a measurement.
{"formula": "HfCo4Cu", "space_group": "F-43m", "property": "Bader charges", "method": {"name": "r²SCAN, with Bader's analysis of the density", "program": "our DFT code", "known_error": "In our tests on over 100 crystals, our DFT code's and VASP's mean charges of an element differed by 0.01 e in the median, and by about 0.3 e at most, in perchlorates, where our DFT code's match a calculation with all the electrons."}, "notes": ["A Bader charge is not an oxidation state: in a salt it's usually smaller, and in an alloy it also counts how the atoms share the space.", "Our own script averages the atoms' charges, and gives any maximum of the density on a bond between two like atoms of a non-metal or metalloid to those atoms.", "Electrons between the atoms, as in an electride, count as an atom's unless the density has a maximum there.", "The values leave out spin–orbit coupling.", "The remaining notes are on the crystal's structure and ground state.", "r²SCAN puts the magnetic metals Cr, Fe and Co too low in energy beside many of their compounds, so one that has been made can seem unstable, most of all where that element is among its competing phases.", "r²SCAN can give a metal moments that are too large, or that the real one lacks, and can choose the wrong order."], "values": {"mean_charges_e": {"Hf": 1.61, "Co": -0.36, "Cu": -0.16}, "mean_basin_volumes_Å3": {"Hf": 12.9, "Co": 12.4, "Cu": 13.1}}, "structure": {"cell": {"a": 6.709}, "sites": [["Hf", "4a", 0, 0, 0], ["Co", "16e", 0.625, 0.625, 0.625], ["Cu", "4c", 0.25, 0.25, 0.25]], "relaxed_in": "r²SCAN", "starting_structure": "a calculated one from the Alexandria database"}, "ground_state": {"method": "r²SCAN", "program": "our DFT code", "energy_above_hull_meV_per_atom": 57, "magnetic_order": "ferromagnetic"}, "run_times": {"this_property": ["Our DFT code, r²SCAN single point with Bader charges (6 atoms, 11×11×11 k-mesh, spin-polarised): 63 s on 4 vCPUs (AMD EPYC)."]}}